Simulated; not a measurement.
{"material": "amorphous SiO₂/largely crystalline HfO₂ with an oxide layer of 50% La and 50% Pa", "family": "dipole layers between amorphous silica and largely crystalline hafnia", "design": {"dopant": "La", "codopant": "Pa", "share": 50}, "added_cations_1e14_per_cm2": {"La": 3.63, "Pa": 3.63}, "method": "Learned potentials made this structure. NEP89 quenched the two films, and PET-MAD relaxed them, and then, with every mass set to 25 u, melted the middle of the stack at 5000 K, held it at 3200 K for 4.5 ps, cooled it to 1400 K in 9 ps and then to 100 K, and relaxed it. r²SCAN at 500 eV (PAW, Γ point, dipole correction) then relaxed it for up to 12 steps, towards 0.12 eV/Å. Atoms tagged 0 stayed where the potentials put them, and those tagged 2 moved as one body. The undoped stacks' and crystalline oxides' values were calculated beforehand in the DFT code, with the same PAW files. A threshold shift is the vacuum step of a blank, which is the same stack with a layer of HfO₂, less this stack's.", "check_against_measurements": "This method missed its check: for six elements, differences between mean shifts were 0.32 V off, where 0.25 was allowed and predicting no change gives 0.44. That supports a large change's direction, and not its size. The other quantities are unchecked. No measured shift was compared for Pa.", "limits": "There is no silicon channel, gate metal or fixed charge, and the layer was put at the interface by hand. The potentials have no explicit long-range electrostatics. PET-MAD's energies favour large dipoles more than r²SCAN's do, so it probably exaggerates differences between layers. The slab's free faces can set its gap. The melt's height is fixed by an assumed volume for each oxide, which the added thickness mostly repeats.", "note": "This is one small glass. Its step scatters from glass to glass by 0.6 to 1.2 V, depending on the layer, so only the mean of many is a prediction. A state's shares are as the DFT code divides it among the atoms, and another division would give other shares.", "zero_of_the_shifts": "The blank only adds HfO₂ to HfO₂, which should shift nothing, yet its vacuum step lies 0.26 ± 0.05 V from that of the stack with no layer, for an unknown cause. So the zero of these shifts is unsure by about that much, and those from the blank were mostly more negative than the measured ones.", "threshold_shift_of_all_cells_V": {"mean": -0.387, "standard_error": 0.07, "cells": 128, "mean_from_the_stack_with_no_layer": -0.122}, "r2SCAN": {"vacuum_step_hafnia_less_silica_eV": -0.936, "slab_gap_eV": 3.298, "highest_filled_state_shares": {"Si": 0.01, "O": 0.91, "Hf": 0.0, "Pa": 0.04, "La": 0.03}, "lowest_empty_state_shares": {"Si": 0.0, "O": 0.12, "Hf": 0.01, "Pa": 0.86, "La": 0.01}, "threshold_shift_V": -0.469, "largest_force_left_eV_per_angstrom": 0.692, "dopants": {"La": {"effective_coordination_number": 5.04, "oxygen_bond_angstrom": 2.398, "share_of_its_oxygens_on_Si": 0.61, "share_of_its_oxygens_on_Hf": 0.17}, "Pa": {"effective_coordination_number": 5.18, "oxygen_bond_angstrom": 2.172, "share_of_its_oxygens_on_Si": 0.39, "share_of_its_oxygens_on_Hf": 0.33}}, "Si_O_Si_bridges": 42, "oxygens_on_one_Si": 12, "O_O_bonds": 0}, "structure_from_the_learned_potentials": {"cell_angstrom": [10.5, 10.5, 30.0], "elements": "Si O Si O O Si Si O Si O O O O Si O Si O O O O Si O Si O O Si Si Si O O O O Si O O Si O O O Si O O O Si O Si O O O O O O O Si Si O O O O O O O Si Si Si O Si O O Si O O O Hf O O O Hf Hf O Hf O O O O O O O O O O Hf O O O Hf O O O Hf O O O O O Hf O O O Hf O Hf O Hf Hf O Hf O O O O O Hf Hf O Hf Hf O O O Hf O Hf Hf O O Hf O O O Hf O Hf Hf Pa La O O O La O Pa O O O Pa O O O O La La O O Pa O O O", "tags": "000011000110111111111010000111101010110101001101010011001110000000001100122111212212122122211111112122112221221221221211122211112212211221222111111111111111111111111111", "positions_angstrom": [[4.75, 7.036, 8.818], [2.42, 5.132, 6.072], [0.911, 1.338, 6.337], [9.968, 1.146, 5.568], [9.382, 6.928, 12.926], [7.374, 5.67, 9.478], [4.015, 5.354, 6.449], [6.361, 6.863, 9.028], [9.177, 10.267, 6.001], [10.334, 8.481, 9.984], [8.248, 8.839, 11.318], [8.077, 5.046, 8.17], [2.887, 4.044, 13.011], [4.054, 0.68, 11.173], [6.652, 4.409, 10.128], [10.148, 10.185, 14.042], [2.952, 4.472, 10.474], [4.653, 7.033, 14.317], [4.574, 0.676, 9.624], [2.264, 8.541, 9.566], [1.562, 4.577, 9.615], [4.184, 5.686, 8.058], [3.083, 8.269, 10.949], [8.884, 2.545, 8.282], [4.571, 6.675, 5.661], [6.017, 2.934, 6.424], [1.333, 4.062, 6.665], [5.229, 10.466, 13.81], [10.156, 1.264, 14.363], [7.086, 6.9, 14.955], [3.372, 9.759, 11.441], [9.097, 10.41, 7.641], [8.237, 7.254, 11.833], [2.568, 8.235, 5.68], [2.971, 1.884, 11.383], [8.727, 3.839, 7.309], [10.193, 10.172, 12.332], [6.83, 1.669, 10.028], [7.56, 3.459, 6.22], [6.138, 7.492, 13.78], [10.188, 4.301, 6.672], [7.796, 2.944, 12.047], [1.618, 2.688, 5.831], [0.97, 7.788, 9.033], [1.142, 6.186, 9.369], [9.61, 9.598, 10.906], [4.386, 8.223, 7.757], [5.49, 8.647, 16.542], [6.209, 0.022, 7.676], [9.638, 0.563, 10.059], [0.701, 8.116, 7.498], [10.209, 9.089, 5.48], [0.43, 3.955, 10.576], [3.501, 3.446, 11.682], [6.171, 10.5, 6.046], [0.667, 1.459, 7.936], [8.442, 6.305, 10.518], [5.105, 3.198, 11.58], [4.267, 7.34, 10.331], [5.818, 1.536, 5.585], [7.659, 10.104, 5.47], [1.819, 3.884, 8.187], [4.148, 8.184, 6.135], [5.887, 1.155, 8.786], [1.2, 8.951, 6.194], [4.926, 4.071, 6.032], [9.696, 1.158, 8.526], [5.078, 9.391, 5.545], [1.489, 9.603, 18.885], [6.618, 3.036, 10.984], [1.77, 10.483, 6.206], [5.759, 2.565, 7.995], [4.171, 7.794, 20.41], [4.302, 2.542, 24.105], [0.301, 9.546, 22.517], [6.664, 4.341, 20.91], [4.126, 4.293, 20.39], [5.392, 9.559, 20.351], [6.967, 7.792, 23.002], [1.551, 6.025, 18.849], [4.304, 6.041, 24.104], [3.158, 0.793, 24.527], [6.602, 2.873, 18.844], [5.6, 7.791, 24.475], [8.782, 0.275, 17.302], [0.303, 6.044, 22.517], [5.552, 9.545, 22.518], [6.701, 7.001, 12.356], [0.348, 4.292, 24.472], [8.077, 2.542, 22.714], [8.08, 6.043, 22.712], [2.662, 4.249, 18.834], [6.664, 7.712, 20.857], [0.98, 9.409, 14.51], [2.708, 3.814, 16.875], [5.222, 6.044, 20.374], [0.093, 3.913, 13.676], [1.456, 0.813, 20.911], [8.408, 4.293, 24.525], [0.196, 6.029, 20.369], [5.549, 2.544, 22.518], [3.16, 7.793, 24.526], [3.992, 2.321, 18.723], [9.427, 4.268, 20.8], [0.298, 2.541, 22.514], [9.553, 2.541, 24.101], [3.157, 4.293, 24.53], [1.482, 7.766, 20.816], [5.599, 4.292, 24.474], [9.556, 9.542, 24.105], [6.698, 0.928, 20.759], [9.552, 6.041, 24.102], [0.351, 0.794, 24.474], [8.025, 4.357, 19.368], [1.716, 4.293, 23.001], [2.83, 9.544, 22.715], [2.775, 0.751, 19.332], [5.552, 6.042, 22.517], [7.887, 7.81, 17.161], [9.134, 2.745, 18.79], [4.178, 0.796, 20.771], [8.41, 0.794, 24.529], [4.304, 9.543, 24.104], [6.966, 0.793, 23.003], [9.202, 5.96, 18.946], [0.219, 9.555, 20.442], [7.936, 7.645, 19.169], [1.439, 2.451, 18.887], [2.827, 2.544, 22.716], [2.83, 6.042, 22.715], [5.286, 2.571, 20.402], [5.6, 0.794, 24.476], [1.716, 0.792, 23.0], [2.75, 7.833, 18.843], [9.491, 7.991, 20.367], [8.078, 9.543, 22.721], [1.718, 7.793, 23.0], [1.424, 4.268, 20.755], [8.409, 7.79, 24.528], [0.35, 7.794, 24.473], [6.966, 4.293, 23.0], [9.476, 0.646, 20.195], [7.815, 1.087, 18.918], [0.05, 2.541, 20.357], [5.481, 6.632, 16.675], [1.077, 5.581, 12.49], [0.124, 7.823, 16.797], [5.192, 0.662, 12.344], [3.058, 7.743, 16.78], [9.93, 2.375, 12.172], [2.428, 7.578, 12.249], [7.27, 9.869, 16.268], [1.322, 6.508, 14.647], [5.919, 0.94, 14.9], [5.749, 4.71, 16.398], [9.572, 6.958, 15.508], [6.275, 0.834, 17.471], [8.911, 9.346, 14.697], [4.09, 6.076, 18.534], [6.642, 6.023, 18.864], [0.521, 3.329, 15.753], [4.959, 2.558, 16.571], [6.202, 9.133, 13.794], [4.008, 9.673, 18.815], [2.651, 8.129, 14.686], [3.786, 9.951, 14.353], [7.041, 9.508, 19.08], [9.581, 5.0, 16.139]]}, "structure_after_r2SCAN": {"cell_angstrom": [10.5, 10.5, 30.0], "elements": "Si O Si O O Si Si O Si O O O O Si O Si O O O O Si O Si O O Si Si Si O O O O Si O O Si O O O Si O O O Si O Si O O O O O O O Si Si O O O O O O O Si Si Si O Si O O Si O O O Hf O O O Hf Hf O Hf O O O O O O O O O O Hf O O O Hf O O O Hf O O O O O Hf O O O Hf O Hf O Hf Hf O Hf O O O O O Hf Hf O Hf Hf O O O Hf O Hf Hf O O Hf O O O Hf O Hf Hf Pa La O O O La O Pa O O O Pa O O O O La La O O Pa O O O", "tags": "000011000110111111111010000111101010110101001101010011001110000000001100122111212212122122211111112122112221221221221211122211112212211221222111111111111111111111111111", "positions_angstrom": [[4.75, 7.036, 8.818], [2.42, 5.132, 6.072], [0.911, 1.338, 6.337], [9.968, 1.146, 5.568], [9.386, 7.181, 12.797], [7.356, 5.656, 9.471], [4.015, 5.354, 6.449], [6.361, 6.863, 9.028], [9.177, 10.267, 6.001], [10.347, 8.499, 9.991], [8.149, 8.901, 11.123], [8.077, 5.046, 8.17], [2.695, 3.886, 13.102], [4.038, 0.66, 11.164], [6.603, 4.428, 10.144], [10.445, 10.335, 13.849], [2.774, 4.449, 10.568], [4.846, 7.134, 14.341], [4.561, 0.675, 9.614], [2.283, 8.508, 9.557], [1.47, 4.546, 9.592], [4.184, 5.686, 8.058], [3.106, 8.237, 10.943], [8.884, 2.545, 8.282], [4.571, 6.675, 5.661], [6.017, 2.934, 6.424], [1.333, 4.062, 6.665], [5.335, 10.5, 13.801], [10.497, 1.413, 14.136], [7.343, 7.092, 14.914], [3.431, 9.711, 11.442], [9.097, 10.41, 7.641], [8.196, 7.357, 11.715], [2.568, 8.235, 5.68], [2.912, 1.831, 11.362], [8.727, 3.839, 7.309], [10.099, 10.264, 12.206], [6.769, 1.718, 10.065], [7.56, 3.459, 6.22], [6.3, 7.603, 13.778], [10.188, 4.301, 6.672], [7.57, 2.989, 12.174], [1.618, 2.688, 5.831], [0.97, 7.788, 9.033], [1.093, 6.181, 9.377], [9.552, 9.642, 10.827], [4.386, 8.223, 7.757], [6.091, 8.582, 16.828], [6.209, 0.022, 7.676], [9.572, 0.599, 10.027], [0.701, 8.116, 7.498], [10.209, 9.089, 5.48], [0.258, 3.945, 10.444], [3.342, 3.392, 11.733], [6.171, 10.5, 6.046], [0.667, 1.459, 7.936], [8.45, 6.3, 10.497], [4.955, 3.281, 11.593], [4.286, 7.308, 10.329], [5.818, 1.536, 5.585], [7.659, 10.104, 5.47], [1.819, 3.884, 8.187], [4.148, 8.184, 6.135], [5.887, 1.155, 8.786], [1.2, 8.951, 6.194], [4.926, 4.071, 6.032], [9.696, 1.158, 8.526], [5.078, 9.391, 5.545], [1.9, 9.796, 18.681], [6.477, 3.074, 11.03], [1.77, 10.483, 6.206], [5.759, 2.565, 7.995], [4.63, 8.004, 20.237], [4.729, 2.772, 23.895], [0.728, 9.776, 22.306], [7.116, 4.595, 20.69], [4.565, 4.485, 20.267], [5.842, 9.784, 20.133], [7.395, 8.022, 22.792], [1.951, 6.256, 18.663], [4.731, 6.271, 23.894], [3.586, 1.023, 24.316], [7.035, 3.092, 18.651], [6.028, 8.02, 24.264], [9.118, 0.512, 17.08], [0.731, 6.274, 22.306], [5.979, 9.775, 22.308], [6.719, 7.048, 12.322], [0.776, 4.522, 24.261], [8.505, 2.772, 22.503], [8.507, 6.272, 22.501], [3.104, 4.464, 18.695], [7.111, 7.922, 20.644], [1.347, 9.554, 13.917], [3.236, 4.154, 16.699], [5.688, 6.238, 20.193], [-0.152, 4.193, 13.372], [1.882, 1.024, 20.704], [8.835, 4.522, 24.314], [0.608, 6.25, 20.162], [5.976, 2.773, 22.308], [3.587, 8.023, 24.316], [4.399, 2.56, 18.553], [9.862, 4.501, 20.584], [0.726, 2.771, 22.303], [9.98, 2.771, 23.891], [3.584, 4.523, 24.319], [1.923, 7.999, 20.612], [6.026, 4.521, 24.264], [9.983, 9.771, 23.894], [7.125, 1.138, 20.557], [9.98, 6.271, 23.891], [0.779, 1.023, 24.263], [8.466, 4.572, 19.147], [2.144, 4.522, 22.79], [3.257, 9.773, 22.504], [3.197, 0.973, 19.142], [5.979, 6.272, 22.307], [8.742, 8.165, 16.975], [9.566, 2.962, 18.617], [4.609, 1.012, 20.568], [8.837, 1.024, 24.318], [4.731, 9.772, 23.893], [7.394, 1.022, 22.793], [9.623, 6.183, 18.748], [0.627, 9.791, 20.24], [8.37, 7.863, 18.939], [1.877, 2.668, 18.698], [3.254, 2.773, 22.505], [3.258, 6.271, 22.504], [5.718, 2.782, 20.202], [6.027, 1.024, 24.265], [2.143, 1.022, 22.789], [3.178, 8.06, 18.755], [9.92, 8.212, 20.142], [8.506, 9.773, 22.51], [2.145, 8.022, 22.79], [1.853, 4.496, 20.554], [8.836, 8.02, 24.318], [0.778, 8.024, 24.262], [7.393, 4.522, 22.79], [9.902, 0.865, 19.993], [8.252, 1.322, 18.713], [0.482, 2.762, 20.14], [5.649, 6.625, 16.559], [0.8, 5.836, 12.15], [0.948, 8.115, 16.093], [5.173, 0.711, 12.345], [3.538, 7.788, 16.688], [9.72, 2.458, 12.095], [2.465, 7.508, 12.21], [7.602, 10.021, 16.167], [1.336, 6.379, 14.38], [6.109, 0.988, 14.821], [6.189, 4.762, 16.194], [9.839, 7.134, 15.336], [6.639, 0.992, 17.342], [9.288, 9.49, 14.656], [4.471, 6.199, 18.465], [7.049, 6.254, 18.583], [1.227, 3.854, 15.137], [5.345, 2.692, 16.374], [6.396, 9.235, 13.739], [4.414, 9.882, 18.648], [2.67, 8.159, 14.738], [3.974, 9.925, 14.448], [7.526, 9.732, 18.889], [9.989, 5.287, 16.022]]}, "run_times": ["melt and quench of 2 cells with the learned potential PET-MAD, 64 runs (168 atoms): 1,933 to 6,230 s each on 4 vCPUs (AMD EPYC, Intel Xeon).", "r²SCAN relaxation, 128 runs (168 atoms): 371 to 2,107 s each on 16 vCPUs (AMD EPYC, Intel Xeon).", "HSE06 single point, 4 runs (168 atoms): 621 to 896 s each on 16 vCPUs (AMD EPYC, Intel Xeon)."]}